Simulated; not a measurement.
{"formula": "Sr3Bi2Se6", "space_group": "R-3m", "property": "large polarons", "method": {"name": "r²SCAN+rVV10, by Fröhlich's model and Feynman's solution of it, from the band masses, the Born charges and the vibrations at Γ, with the response to a field in r²SCAN", "program": "dft", "known_error": "In our tests on six simple semiconductors and halides, the electrons' coupling lay within 20% of the value that follows from measurements in five (listed by Devreese, arXiv:cond-mat/0004497) and was half of it in CuCl (whose measured phonon we took from memory), and holes, edges of d or f bands and compounds of Pb, Bi or Po weren't tested."}, "notes": ["Spin–orbit coupling is left out. Where an edge is made of the levels of Bi or Se, other than s levels, it can change that carrier's mass severalfold, and the other values change with the mass.", "Masses are in electron masses, at the polar phonons' energy from each band edge, and α is the Fröhlich coupling. The model leaves out short-range forces, which can trap a carrier whatever its α.", "The remaining notes are on the crystal's structure and ground state.", "The ground state's two gaps alone don't show whether spin–orbit coupling has inverted the bands.", "Without spin–orbit coupling, the gap in r²SCAN+rVV10 of a compound of Pb, Bi or Po can be far wider than the real one, as it is in PbTe and Bi₂Te₃.", "With spin–orbit coupling a gap in r²SCAN+rVV10 is usually too narrow, unless the bands are inverted, so it needn't be nearer the real one than the gap without."], "caution": "Some of these results are doubtful; see the notes after them.", "structure": {"cell": {"a": 4.297, "c": 61.436}, "sites": [["Sr", "3a", 0, 0, 0], ["Sr", "6c", 0, 0, 0.2734], ["Bi", "6c", 0, 0, 0.4541], ["Se", "6c", 0, 0, 0.0896], ["Se", "6c", 0, 0, 0.1888], ["Se", "6c", 0, 0, 0.3633]], "relaxed_in": "r²SCAN+rVV10", "starting_structure": "a calculated one, made by putting other elements into a structure from the Materials Project or the Crystallography Open Database and relaxing it with the learned potential PET-OMat"}, "values": {"electron_frohlich_coupling": 1.33, "electron_polaron_binding_meV": 24, "electron_polaron_mass_m_e": 0.39, "hole_frohlich_coupling": 2.17, "hole_polaron_binding_meV": 41, "hole_polaron_mass_m_e": 1.3, "mean_longitudinal_polar_phonon_meV": 18}, "ground_state": {"method": "r²SCAN+rVV10", "program": "dft", "energy_above_hull_meV_per_atom": 32, "magnetic_order": "none"}, "notes_on_the_results": {"notes": ["ε∞ is 8.28 and ε₀ is 28.4, and 1/ε∞ − 1/ε₀, as a mean over directions, is 0.0831. The longitudinal polar modes that screen most lie between 5 and 26 meV. One mean stands for them only roughly.", "Electrons, at Γ: the conductivity mass is 0.30, and α uses ⟨√m⟩² = 0.32. Summed over the polar modes, α is 1.33, and with a mean phonon of 18 meV the length √(ħ/2mω) is 25.7 Å. The polaron is bound by 24.5 meV, and its mass is 0.39. With the band's anisotropy, the coupling adds to the polaron's mass, to first order, as α = 1.51 would in a round band. By direction and band, the masses run from about 0.22 to 0.88 or more, so one mass stands for them only roughly.", "Holes, at Γ: the conductivity mass is 0.76, and α uses ⟨√m⟩² = 0.87. Summed over the polar modes, α is 2.17, and with a mean phonon of 18 meV the length √(ħ/2mω) is 15.5 Å. The polaron is bound by 40.7 meV, and its mass is 1.3. With the band's anisotropy, the coupling adds to the polaron's mass, to first order, as α = 2.85 would in a round band. By direction and band, the masses run from about 0.47 to 8.3 or more, so one mass stands for them only roughly. The band is no ellipsoid, and by a rough estimate its warping could change the polaron's mass by a tenth to a fifth.", "Each band within 0.12 eV of an edge is calculated out to 0.4 Å⁻¹ from it, and interpolated smoothly between the calculated directions. The conductivity mass is from the carriers' mean squared speed in those bands, by Boltzmann's weights. Their kT is set to two fifths of the phonons' energy, so that a parabolic band's current would be carried at that energy.", "For the coupling and the range of masses, a band is taken as a parabola in each direction, which understates α and the polaron's mass where it flattens further out. Where it doesn't reach the phonons' energy, the parabola is fitted where it comes nearest to that, and is rough. In the coupling, a split-off band counts by its Boltzmann factor at 300 K, or is left out if it's over 0.04 eV away and flat in some direction. A polaron's mass is the conductivity mass times the factor that Feynman's whole solution gives for the ellipsoid that best fits its band.", "With so narrow a calculated gap, ε∞ and a light band's mass can be far off, and the polarons' values with them.", "Spin–orbit coupling more than halves the gap in r²SCAN+rVV10, so these values, which leave it out, may be far off."]}, "run_times": {"this_property": ["r²SCAN+rVV10 finite-difference Γ-point phonons with their ground state, 2 runs (11 atoms): 93 s (100 k-points) and 3.3 min (361 k-points) on 16 vCPUs (Intel Xeon).", "r²SCAN DFPT permittivity and Born charges with their ground state (11 atoms, 100 k-points, further k-points of its own for the field's response): 2.0 min on 4 vCPUs (AMD EPYC).", "r²SCAN+rVV10 single point with band energies (11 atoms, 100 k-points, bands at 56 k-points): 6 s on 16 vCPUs (AMD EPYC).", "Together these used 87 vCPU-minutes."]}}